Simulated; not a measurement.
{"formula": "Na2Se2O7", "space_group": "P-1", "property": "lattice thermal conductivity", "of": {"temperature_K": 600}, "method": {"name": "the phonons' Boltzmann equation with three-phonon, four-phonon and isotope scattering, and wave-like tunnelling between branches, on forces from r²SCAN", "program": "The DFT code, phono3py 4.13 and FourPhonon 1.3, with our own scripts for the force constants", "known_error": "In our tests near 300 K, some in PBEsol, crystals that were too anharmonic for this method or had imaginary modes came out at 0.3 to 4 times the measured value."}, "notes": ["The crystal is taken as perfectly ordered, and any mixing of its elements on one kind of site, as in a solid solution, would usually lower the conductivity, and greatly if their masses differ widely.", "An element's sites are numbered in the order in which the structure lists them.", "Wavevectors q are in the reciprocal axes of the conventional cell.", "The remaining notes are on the crystal's structure and ground state.", "The gap in r²SCAN is typically 20 to 30% too narrow, by our tests."], "caution": "Some of these results are doubtful; see the notes after them.", "structure": {"cell": {"a": 6.974, "b": 6.96, "c": 7.053, "alpha": 82.28, "beta": 65.88, "gamma": 81.57}, "sites": [["Na", "2i", 0.2305, 0.3517, 0.3974], ["Na", "2i", 0.2449, 0.9293, 0.7653], ["Se", "2i", 0.2516, 0.8615, 0.2802], ["Se", "2i", 0.3058, 0.4033, 0.8627], ["O", "2i", 0.1468, 0.4239, 0.1019], ["O", "2i", 0.1329, 0.6904, 0.4489], ["O", "2i", 0.132, 0.9701, 0.1352], ["O", "2i", 0.2452, 0.2727, 0.7267], ["O", "2i", 0.3337, 0.0085, 0.3861], ["O", "2i", 0.4056, 0.6016, 0.7363], ["O", "2i", 0.4785, 0.7477, 0.0873]], "relaxed_in": "r²SCAN", "starting_structure": "a calculated one from the Materials Project"}, "values": {"conductivity_W_per_m_K": null}, "ground_state": {"method": "r²SCAN", "program": "dft", "energy_above_hull_meV_per_atom": 0, "magnetic_order": "none"}, "notes_on_the_results": {"notes": ["The conductivity isn't settled, since the calculation gives its phonons a mean width of 16.9% of their frequencies, counting none as over 100%, which is too wide for the method, whose limit is 8%. That width may be the method's error, since the crystal has stiff bonds, with phonons up to 997 cm⁻¹, and where such bonds swing, as in a molecular ion, this method can overstate four-phonon scattering. Without four-phonon scattering, whose calculated rates are unsure once they are so high, the mean width would be 7.8%. The fitted force constants give no imaginary phonon.", "The solution itself came to 0.77 W/(m K), as a mean over directions. That and the figures below may be far off, and count as no values. In our tests, crystals that were too anharmonic mostly came out at 0.4 to 0.9 times their measured conductivities, but CuI at 4 times. The force constants were fitted to the forces in 142 randomly displaced supercells, with Born charges found by perturbation theory with r²SCAN.", "By direction, the solution came to 0.71 W/(m K) along a, 0.82 along b and 0.74 along c, and its principal values are 0.69, 0.75 and 0.87. The lowest lies 21° from a.", "The heat capacity is 2.69 MJ/(m³ K). In displacements as large as classical thermal motion's, the cubic forces are 24% of the harmonic ones. The strongest bonds set that figure, which says little of a loosely held atom. Over all the modes, most of which carry little heat, the phonons' widths are on average 16.9% of their frequencies, and would be 7.8% without four-phonon scattering. Four-phonon collisions make 42% of the scattering of those that carry the heat.", "Half of the heat is carried by phonons below 41 cm⁻¹, and nine tenths below 383, in a spectrum that reaches 997 and whose widest gap runs from 706 to 874. Half is carried by free paths of over 2.3 nm, in modes that hold 0.82% of the heat capacity. Half is carried by phonons that are faster than 2.0 km/s, and half by those that live longer than 1.1 ps. These medians follow whichever modes still carry the heat, so more scattering can raise them.", "By frequency, in steps of 100 cm⁻¹ from zero, the shares of the heat are 77, 7, 2, 6, 2, 0 and 5%, with 1% above 700. By branch, counted from the lowest at each wavevector, the first 6 carry 24, 27, 13, 3, 2 and 2%, and the other 60 together 29%.", "These are the 8 modes with the largest shares of the heat on this mesh of 343 wavevectors, each with its number of equivalent wavevectors, its frequency, speed and lifetime, and their joint share: branch 1 at q = (0, 0, 1/7), ×2, 14 cm⁻¹, 2.1 km/s, 12 ps, 3.2%; branch 2 at q = (0, 1/7, 0), ×2, 16 cm⁻¹, 2.4 km/s, 8.2 ps, 2.6%; branch 2 at q = (0, 0, 1/7), ×2, 17 cm⁻¹, 2.2 km/s, 9.6 ps, 2.6%; branch 3 at q = (0, 0, 1/7), ×2, 31 cm⁻¹, 4.2 km/s, 2.0 ps, 2.1%; branch 1 at q = (0, 1/7, 0), ×2, 12 cm⁻¹, 1.9 km/s, 8.4 ps, 1.8%; branch 1 at q = (1/7, 0, 0), ×2, 13 cm⁻¹, 2.0 km/s, 6.1 ps, 1.5%; branch 3 at q = (1/7, 0, 1/7), ×2, 33 cm⁻¹, 4.0 km/s, 1.4 ps, 1.4%; branch 1 at q = (0, 1/7, 1/7), ×2, 22 cm⁻¹, 2.2 km/s, 5.2 ps, 1.4%. The modes nearest Γ also stand for the longer waves that the mesh misses, so their shares, and those of the lowest frequencies, depend on the mesh. The four-phonon rates are sampled at random, so the lifetime and share of a mode that is scattered mostly that way can be far off.", "It would be 33% higher without four-phonon scattering, the same with one isotope of each element, and the same by relaxation times, which treat every collision as resisting the flow. Tunnelling between modes gives 68% of it, or 0.53 W/(m K), which is left out of the shares of the heat above. Our own correction for the longest sound waves, which phono3py's mesh samples poorly, gives 4% of the conductivity. In grains of 100 nm, whose walls scatter every phonon, it is 0.76 W/(m K), or 99% as much. That includes 0.53 W/(m K) of tunnelling, which was calculated again with the walls' scattering added to the modes' widths. Of the heat in those grains, tunnelling aside, half is carried below 42 cm⁻¹ and nine tenths below 388, and the lowest three branches carry 62%. With tunnelling, the conductivity within such a grain is 0.70 W/(m K) along a, 0.81 along b and 0.73 along c. Tunnelling isn't calculated again for the mean values without four-phonon scattering and with one isotope of each element, but is held at 0.53 W/(m K).", "By the fitted force constants, the lowest optical mode at Γ is 59 cm⁻¹, with 46% of its kinetic energy on O (17% on O1), 35% on Se (23% on Se2 and 12% on Se1) and 19% on Na (15% on Na2); and the lowest mode of the waves that double the cell, at q = (0, 0, 1/2), is 35 cm⁻¹, moving the atoms mostly along a, with 49% of its kinetic energy on Se (27% on Se2 and 22% on Se1), 34% on O and 17% on Na. Under 40 cm⁻¹ the fit can be off by tens of cm⁻¹, and can hide a weak instability. A mode can be low because its atoms are heavy, so these shares needn't show which atom is held most loosely.", "At 600 K its phonons are strongly damped. Heat then also shifts their frequencies, which is left out, and can change the value by a third or more. The widths and the four-phonon share may be too high, and the conductivity too low, since the crystal has stiff bonds, with phonons up to 997 cm⁻¹, and where such bonds swing, as in a molecular ion, this method can overstate four-phonon scattering.", "A separate calculation of its harmonic spectrum, by frozen waves, found no imaginary mode at its own wavevectors.", "The remaining notes are on the crystal's structure and ground state.", "Learned potentials relaxed some other structures of this formula and put them higher, and DFT didn't calculate them, so one may still be lower."]}, "run_times": {"this_property": ["Drawing of randomly displaced supercells: 4 s on 4 vCPUs (AMD EPYC).", "r²SCAN single point, 86 runs: from 11 s (66 atoms, 2 k-points) to 2.6 min (110 atoms, 4 k-points) on 4 vCPUs, summing to 48 min.", "r²SCAN single point, 59 runs: from 8 s (88 atoms, 4 k-points) to 33 s (110 atoms, 2×2×2 k-mesh) on 16 vCPUs (AMD EPYC), summing to 15 min.", "r²SCAN single point (110 atoms, 2×2×2 k-mesh): 3 s on one H100 GPU.", "r²SCAN DFPT permittivity and Born charges with their ground state (22 atoms, 36 k-points, further k-points of its own for the field's response): 77 s on 4 vCPUs (Intel Xeon Platinum 8488C).", "phono3py and FourPhonon, phonon Boltzmann transport with three-phonon scattering and randomly sampled four-phonon processes, after a fit of force constants to given forces (22 atoms, 343 three-phonon q-points): 18 min on 16 vCPUs (AMD EPYC).", "Together these used 12 vCPU-hours and 3 s of an H100."]}}